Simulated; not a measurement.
{"formula": "ErAs", "space_group": "Fm-3m", "property": "Seebeck coefficient against doping and temperature", "of": {"carriers": "electrons"}, "method": {"name": "Boltzmann equation at a constant relaxation time, on HSE06's bands without spin–orbit coupling, as our own script fitted them to its levels and r²SCAN's", "program": "Our DFT code and BoltzTraP2 26.3.1", "known_error": "In our tests on five undoped semimetals at 300 K, it had the wrong sign in two, and missed the measured coefficients by 8 to 79 μV/K, while it gave another, Fe₂VAl, a false gap of about 1 eV. In later tests with our DFT code on ScAs and WSi₂, whose bands overlap by over 1 eV, it had the right signs, and missed their small coefficients by up to 7 μV/K. Our only test on a doped crystal whose bands overlap by over 0.1 eV in r²SCAN was Cu₃SbSe₄, which is really a semiconductor, and there it missed measured coefficients by up to 370 μV/K. Those tests were with spin–orbit coupling."}, "notes": ["Each mass is that of one parabolic band with as many electrons and the same conductivity or Seebeck coefficient. Those are of the electrons alone, and count the undoped crystal's own among them.", "While one sign of carrier conducts, the coefficient depends on how the relaxation time changes with energy, and not on its length. The second set of values has scattering in proportion to the density of states, which in doped crystals missed measurements by more, nearly always falling short, and sometimes had the wrong sign. Among undoped semimetals it had the measured sign in CoSi, NbP, NbAs, TaAs and ScAs, but on r²SCAN's bands not in Fe₂VAl.", "Doping only moves the Fermi level in the static crystal's bands, which is crude at 10²¹ per cm³. Phonon drag and polarons are left out, and whether the crystal can be so doped or so heated isn't calculated.", "The remaining notes are on the crystal's structure and ground state.", "Er is calculated as trivalent, with its 4f electrons held in the core, so their moment and levels are left out. Its PAW file is pslibrary's, regenerated with an added f projector that was set by agreement with VASP."], "caution": "Some of these results are doubtful; see the notes after them.", "values": {"net_doping_per_cm3": [1e+18, 1e+19, 1e+20, 1e+21], "seebeck_coefficient_microvolt_per_K": {"300 K": [-6, -6, -7, -13], "600 K": [-11, -11, -13, -25], "900 K": [-14, -15, -18, -37]}, "seebeck_coefficient_with_scattering_by_density_of_states_microvolt_per_K": {"300 K": [-4, -4, -4, -9], "600 K": [-7, -7, -8, -15], "900 K": [-9, -9, -11, -19]}, "conductivity_over_relaxation_time_1e18_per_ohm_m_s": {"300 K": [77, 78, 80, 120], "600 K": [79, 79, 81, 120], "900 K": [81, 81, 83, 120]}, "undoped_seebeck_coefficient_microvolt_per_K": {"300 K": -6, "600 K": -10, "900 K": -14}, "undoped_seebeck_coefficient_with_scattering_by_density_of_states_microvolt_per_K": {"300 K": -4, "600 K": -7, "900 K": -9}, "undoped_conductivity_over_relaxation_time_1e18_per_ohm_m_s": {"300 K": 77, "600 K": 79, "900 K": 81}, "undoped_carriers_of_each_sign_per_cm3": {"300 K": 2.7e+20, "600 K": 2.9e+20, "900 K": 3.1e+20}, "fermi_level_above_the_conduction_band_bottom_eV": {"300 K": [0.31, 0.32, 0.35, 0.64], "600 K": [0.31, 0.32, 0.35, 0.64], "900 K": [0.31, 0.32, 0.35, 0.64]}, "conductivity_mass_in_electron_masses": {"300 K": [0.18, 0.18, 0.19, 0.24], "600 K": [0.19, 0.19, 0.19, 0.25], "900 K": [0.19, 0.19, 0.2, 0.25]}, "seebeck_mass_in_electron_masses": {"300 K": [0.46, 0.46, 0.46, 0.54], "600 K": [0.47, 0.47, 0.47, 0.55], "900 K": [0.48, 0.48, 0.48, 0.55]}, "highest_power_factor_over_relaxation_time_1e10_W_per_m_K2_s": {"300 K": 2.0, "600 K": 7.8, "900 K": 16}, "doping_at_that_power_factor_per_cm3": {"300 K": 1e+21, "600 K": 1e+21, "900 K": 1e+21}, "seebeck_coefficient_at_that_power_factor_microvolt_per_K": {"300 K": -13, "600 K": -25, "900 K": -37}, "overlap_of_these_bands_eV": 0.69}, "structure": {"cell": {"a": 5.746}, "sites": [["Er", "4a", 0, 0, 0], ["As", "4b", 0.5, 0.5, 0.5]], "relaxed_in": "r²SCAN", "starting_structure": "a measured one from the Crystallography Open Database"}, "ground_state": {"method": "r²SCAN", "program": "our DFT code", "energy_above_hull_meV_per_atom": 0, "magnetic_order_without_4f_moments": "none"}, "notes_on_the_results": {"notes": ["The bands are r²SCAN's, corrected by a fit to HSE06's own levels at 58 k-points. Near the edges the fit misses a point that is left out of it by about 1 meV, on average.", "The bands have an overlap of 0.69 eV, against an overlap of 0.72 eV in r²SCAN. A narrow gap or an overlap can change much with the method, and these results with it. The 4f electrons of Er are held in the core. That leaves out their moments, which would scatter the carriers, and their levels, which may lie in the gap and trap them.", "Within 0.3 eV of their bottom, the conduction bands have minima at X (3 valleys). Valleys with a barrier of under 15 meV between them count as one.", "These bands leave out spin–orbit coupling, which our DFT code can't give with the PAW files that we made to hold 4f in the core. It would change the coefficient wherever it splits or moves a band's edge. In VASP's r²SCAN, the bands have an overlap of 0.86 eV with it, and an overlap of 0.71 eV without.", "BoltzTraP2 interpolated the bands from 463 k-points that symmetry leaves distinct, and misses further points in and around the overlap by about 3 meV.", "If the real crystal has a gap, even HSE06 may leave it too narrow or closed, since the structure was relaxed without one, which can move the bonds that set it.", "The undoped crystal's own electrons and holes change the coefficient by 10 μV/K or more up to 10²⁰ per cm³ at 300 K, up to 10²⁰ at 600 K and up to 10²¹ at 900 K, and the second set's often at heavier doping and lower temperature too. Those values hang on the overlap, and on giving electrons and holes the same relaxation time.", "The undoped values hang on the overlap, and the coefficient above all on the assumption that electrons and holes have the same relaxation time.", "The highest power factor is sought among the dopings of 10¹⁷ to 10²¹ per cm³ that give the coefficient the carriers' own sign, and leave the Fermi level within 0.5 eV of the overlap. At 300, 600 and 900 K it is still rising at one of those limits. At 300, 600 and 900 K its coefficient is under 100 μV/K in size, so the carriers' own conduction of heat would leave a poor thermoelectric."]}, "run_times": {"this_property": ["Our DFT code, r²SCAN single point with band energies, 6 runs (2 atoms, 10×10×10 k-mesh): from 6 s (bands at 10 k-points) to 10 s (bands at 242 k-points) on 4 vCPUs (Intel Xeon), summing to 43 s.", "Gaussian-process model of a hybrid's correction to the bands, 3 runs: 2 s each on 4 vCPUs (AMD EPYC), summing to 6 s.", "Our DFT code, HSE06 single point with band energies, 2 runs (2 atoms, 5×5×5 k-mesh, light settings): 33 s (bands at 20 k-points) and 45 s (bands at 28 k-points) on 16 vCPUs (Intel Xeon).", "BoltzTraP2, band interpolation and Boltzmann transport (2 atoms, 4 bands, 463 irreducible k-points): 28 s on 4 vCPUs (AMD EPYC).", "BoltzTraP2, band interpolation and search for valleys (2 atoms, 4 bands, 463 irreducible k-points): 34 s on 4 vCPUs (AMD EPYC).", "Together these used 28 vCPU-minutes."]}}